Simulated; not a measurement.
{"material": "Pnma Co₂Si(001) on P2₁3 RuSi(100)", "family": "metals on semiconductors and insulators", "design": {"substrate": "RuSi", "film": "Co2Si", "fit": 1}, "method": "One abrupt interface between two stoichiometric slabs in vacuum, at 0 K, with the film strained to the substrate. Indices are on the axes of each space group's standard setting. Each crystal was relaxed beforehand in r²SCAN+rVV10 in VASP. The learned potential PET-MAD ranked its faces and endings, and with D3 chose the arrangement, and but for magnetic metals and some other magnets set the film's thinning and inner displacements and each slab's far face, which DFT holds as they are. r²SCAN+rVV10 in our DFT code (PAW, 480 eV, dipole correction) relaxed up to 6 Å on each side of the interface, and the same atoms of each slab alone, for up to three pairs of endings. The values are those of the pair with the highest work of separation less the cost of its two cuts, which is the potential's less what the bare slabs gain in DFT. Band edges are those of the unstrained bulk crystals in HSE06, plus any spin–orbit shift from r²SCAN in VASP, lined up by the atoms' potentials in each slab's middle, and followed to the interface along any field there.", "check_against_measurements": {"summary": "The barriers were compared with published measurements on 249 pairs, whatever face was measured and with a pair's two barriers related by its measured gap, and were 0.45 eV off for electrons and 0.53 for holes (root mean square), with the largest misses on wide gaps. Their differences between two substrates under one metal beat predicting none, though for electrons only narrowly without the gaps of over 5 eV, but those between two metals on one substrate didn't: they were 0.44 eV off against 0.38, though 70% of those measured at 0.2 eV or more had the right sign. The works were compared with those of 62 pairs, mostly from liquid drops on ceramics or glass and then raised by 28% (the median by which the solid metals' calculated surface energies exceed their liquids' measured surface tensions), and were 0.76 J/m² too high on average, most of all on nitrides, SiC and diamond, and their differences were worse than predicting none (1.04 against 0.54 J/m²). The dipole is unchecked. Where two metals' barriers were calculated to differ by 0.65 eV or more, the measured difference was typically a third of that, so a ranking of metals is the calculation's, and may not hold in real contacts. The 25 electron barriers that were calculated at 0.6 eV or less, with 1.5 eV or more for holes, were 0.5 eV too low on average. About a fifth of the library was added after this comparison: most of its magnets, ordered alloys and semimetals, every crystal of over 24 atoms, and those with Pr, Nd or a noble gas. Eleven electron barriers with those metals, seven of them Cr's, were then 0.77 eV off, or 0.43 without Cr on BN, which was 2.2 eV too low. Three more were stopped unfinished.", "properties": {"electron barrier": {"bar": "missed, with an error in a change of substrate of 0.63 eV, against a bar of 0.40 and 1.31 for predicting no change", "least_change_taken_as_resolved": "0.65 eV"}, "hole barrier": {"bar": "missed, with an error in a change of substrate of 0.80 eV, against a bar of 0.40 and 1.71 for predicting no change", "least_change_taken_as_resolved": "0.8 eV"}}, "failed": {"a barrier's change between two metals on one substrate": "an error of 0.44 eV, against a bar of 0.40 and 0.38 for predicting no change", "work of separation": "an error in a change of 1.04 J/m², against a bar of 0.45 and 0.54 for predicting no change"}}, "known_limit": "Against measurements of liquid metals on crystals with a gap, this method's works of separation did worse than predicting no change. They are those of ideal, clean faces, and can be many times the measured ones, above all on diamond, SiC and nitrides.", "warnings": ["Co₂Si is taken to have no magnetic order, and so has no spin here, whether or not r²SCAN would give it a moment.", "Nothing tests how far the two crystals would react in time, or whether this interface could be grown. Other faces, endings or oxygen contents can give very different values."], "caution": "Some of these results are doubtful; see the notes after them.", "substrate": {"formula": "RuSi", "space_group": "P2_13", "lattice_lengths_A": [4.701, 4.701, 4.701], "face": "(100)", "cells_in_the_ending": 1, "outer_planes_before_relaxing": "RuSi, RuSi at 1.1 Å, RuSi at 2.4 Å", "on_the_relaxed_bare_face": "each element's outermost atom lies at a depth of 0.0 Å for Ru and 0.0 Å for Si", "hse06_gap_eV": 0.7, "r2scan_rvv10_gap_without_spin_orbit_coupling_eV": 0.3, "spin_orbit_coupling_included": true, "bare_ionisation_energy_eV": 4.97, "bare_electron_affinity_eV": 4.28}, "film": {"formula": "Co2Si", "space_group": "Pnma", "lattice_lengths_A": [4.798, 3.659, 6.982], "face": "(001)", "cells_in_the_ending": 1, "outer_planes_before_relaxing": "CoSi, Co at 1.1 Å, Co at 1.5 Å, CoSi at 2.4 Å", "on_the_relaxed_bare_face": "each element's outermost atom lies at a depth of 0.0 Å for Co and 0.2 Å for Si", "note": "The lattice lengths are the unstrained crystal's, and the bare levels the strained film's.", "bare_work_function_eV": 4.69}, "fit": "4 cells of Co₂Si(001) on 3 of RuSi(100), with [100] along [010], in 66.3 Å² and 216 atoms; the film is strained by −2.0% and −3.6% in the plane and +2.7% along its normal", "values": {"electron_barrier_eV": 0.43, "hole_barrier_eV": 0.27, "work_of_separation_J_per_m2": 3.9, "shortest_distance_across_A": 2.12, "interface_dipole_eV": -0.01}, "standard_errors": {}, "definitions": {"electron_barrier_eV": "The substrate's conduction edge less the Fermi level.", "hole_barrier_eV": "The Fermi level less the substrate's valence edge.", "work_of_separation_J_per_m2": "The energy to part the interface into two relaxed slabs, with the film still strained.", "shortest_distance_across_A": "The shortest distance between an atom of the substrate and one of the film.", "interface_dipole_eV": "How far joining raises the film's levels against the substrate's, from where a common vacuum level puts them."}, "search": ["the learned potential PET-MAD, with D3's dispersion, relaxed 32 placings, and has a work of separation of 4.40 J/m² for this one", "RuSi ends, before relaxing and in one cell of its face, in RuSi, RuSi at 1.1 Å, RuSi at 2.4 Å", "Co₂Si ends, before relaxing and in one cell of its face, in CoSi, Co at 1.1 Å, Co at 1.5 Å, CoSi at 2.4 Å"], "other_endings": [], "bonding": "shortest distance across 2.12 Å (Co–Si, the film's atom first); contacts within 1.17 times their covalent radii and 0.7 Å of both atoms' shortest: Co–Si 15.1 per nm² at 2.12–2.55 Å, Si–Ru 7.5 per nm² at 2.31–2.88 Å, Co–Ru 21.1 per nm² at 2.41–2.97 Å", "structure": {"cell_A": [[4.701, 0.0, 0.0], [0.0, 14.104, 0.0], [0.0, 0.0, 50.4]], "symbols": "Ru Si Si Ru Ru Si Si Ru Ru Si Si Ru Ru Si Si Ru Ru Si Si Ru Ru Si Si Ru Ru Si Si Ru Ru Si Si Ru Ru Si Si Ru Ru Si Si Ru Ru Si Si Ru Ru Si Si Ru Ru Si Si Ru Ru Si Si Ru Ru Si Si Ru Ru Si Si Ru Ru Si Si Ru Ru Si Si Ru Ru Si Si Ru Ru Si Si Ru Ru Si Si Ru Ru Si Si Ru Ru Si Si Ru Ru Si Si Ru Ru Si Si Ru Ru Si Si Ru Ru Si Si Ru Ru Si Si Ru Ru Si Si Ru Ru Si Si Ru Co Si Co Co Si Co Co Si Co Co Si Co Co Si Co Co Si Co Co Si Co Co Si Co Co Si Co Co Si Co Co Si Co Co Si Co Co Si Co Co Si Co Co Si Co Co Si Co Co Si Co Co Si Co Co Si Co Co Si Co Co Si Co Co Si Co Co Si Co Co Si Co Co Si Co Co Si Co Co Si Co Co Si Co Co Si Co Co Si Co Co Si Co Co Si Co", "substrate_atoms": 120, "positions_from_the_learned_potential_A": [[0.49, 2.01, 6.99], [2.88, 2.8, 7.02], [0.42, 4.34, 7.72], [2.85, 0.48, 7.88], [1.84, 2.91, 9.21], [4.28, 1.94, 9.21], [1.95, 0.43, 10.09], [4.15, 4.15, 10.23], [0.55, 1.79, 11.45], [2.77, 2.77, 11.6], [0.41, 4.29, 12.42], [2.92, 0.56, 12.57], [1.79, 2.92, 13.79], [4.29, 1.94, 13.94], [1.94, 0.41, 14.77], [4.14, 4.14, 14.92], [0.56, 1.79, 16.14], [2.76, 2.76, 16.29], [0.41, 4.29, 17.12], [2.92, 0.56, 17.27], [1.79, 2.92, 18.49], [4.29, 1.94, 18.64], [1.94, 0.41, 19.47], [4.14, 4.14, 19.62], [0.56, 1.79, 20.84], [2.76, 2.76, 21.0], [0.41, 4.29, 21.82], [2.92, 0.56, 21.97], [1.79, 2.92, 23.19], [4.29, 1.94, 23.35], [1.92, 0.42, 24.14], [4.15, 4.16, 24.34], [0.57, 1.8, 25.53], [2.78, 2.76, 25.67], [0.48, 4.27, 26.57], [2.89, 0.52, 26.59], [1.83, 2.76, 27.9], [4.31, 1.81, 27.94], [1.76, 0.33, 28.77], [4.23, 3.86, 29.1], [0.49, 6.71, 6.99], [2.88, 7.5, 7.02], [0.42, 9.04, 7.72], [2.85, 5.18, 7.88], [1.84, 7.62, 9.21], [4.28, 6.64, 9.21], [1.95, 5.13, 10.09], [4.15, 8.85, 10.23], [0.55, 6.49, 11.45], [2.77, 7.47, 11.6], [0.41, 8.99, 12.42], [2.92, 5.27, 12.57], [1.79, 7.62, 13.79], [4.29, 6.64, 13.94], [1.94, 5.11, 14.77], [4.14, 8.84, 14.92], [0.56, 6.49, 16.14], [2.76, 7.46, 16.29], [0.41, 8.99, 17.12], [2.92, 5.27, 17.27], [1.79, 7.62, 18.49], [4.29, 6.64, 18.64], [1.94, 5.11, 19.47], [4.14, 8.84, 19.62], [0.56, 6.49, 20.84], [2.76, 7.46, 21.0], [0.41, 8.99, 21.82], [2.92, 5.27, 21.97], [1.79, 7.62, 23.19], [4.29, 6.64, 23.35], [1.95, 5.13, 24.18], [4.13, 8.82, 24.33], [0.6, 6.5, 25.61], [2.79, 7.48, 25.76], [0.45, 8.98, 26.52], [2.99, 5.26, 26.72], [1.83, 7.65, 28.03], [4.26, 6.79, 28.12], [1.97, 4.92, 28.76], [4.2, 9.3, 28.81], [0.49, 11.41, 6.99], [2.88, 12.2, 7.02], [0.42, 13.74, 7.72], [2.85, 9.88, 7.88], [1.84, 12.32, 9.21], [4.28, 11.34, 9.21], [1.95, 9.84, 10.09], [4.15, 13.55, 10.23], [0.55, 11.19, 11.45], [2.77, 12.17, 11.6], [0.41, 13.69, 12.42], [2.92, 9.97, 12.57], [1.79, 12.32, 13.79], [4.29, 11.34, 13.94], [1.94, 9.82, 14.77], [4.14, 13.54, 14.92], [0.56, 11.19, 16.14], [2.76, 12.17, 16.29], [0.41, 13.69, 17.12], [2.92, 9.97, 17.27], [1.79, 12.32, 18.49], [4.29, 11.34, 18.64], [1.94, 9.82, 19.47], [4.14, 13.54, 19.62], [0.56, 11.19, 20.84], [2.76, 12.17, 21.0], [0.41, 13.69, 21.82], [2.92, 9.97, 21.97], [1.79, 12.32, 23.19], [4.29, 11.34, 23.35], [1.92, 9.81, 24.16], [4.14, 13.55, 24.27], [0.51, 11.19, 25.51], [2.74, 12.16, 25.58], [0.39, 13.7, 26.43], [2.84, 9.98, 26.58], [1.74, 12.33, 27.78], [4.2, 11.51, 27.92], [1.86, 10.04, 28.94], [4.04, 13.66, 29.01], [3.71, 3.27, 43.41], [1.3, 3.27, 43.24], [2.51, 5.03, 42.41], [0.18, 5.03, 42.09], [3.79, 3.27, 41.16], [1.48, 3.27, 40.88], [3.08, 5.03, 40.01], [0.83, 5.03, 39.7], [4.43, 3.27, 38.87], [2.08, 3.27, 38.47], [3.2, 5.03, 37.68], [0.75, 5.03, 37.36], [3.82, 3.27, 36.45], [1.38, 3.27, 36.13], [2.48, 5.01, 35.35], [0.13, 4.98, 34.93], [3.73, 3.21, 34.09], [1.47, 3.22, 33.74], [3.1, 5.0, 32.97], [0.83, 4.99, 32.58], [4.37, 3.28, 31.72], [1.91, 3.72, 30.79], [3.51, 5.3, 30.77], [0.71, 6.13, 29.95], [3.71, 6.79, 43.41], [1.3, 6.8, 43.24], [2.51, 8.56, 42.41], [0.18, 8.56, 42.09], [3.79, 6.8, 41.16], [1.48, 6.8, 40.88], [3.08, 8.56, 40.01], [0.83, 8.56, 39.7], [4.43, 6.8, 38.87], [2.08, 6.8, 38.47], [3.2, 8.56, 37.68], [0.75, 8.56, 37.36], [3.82, 6.8, 36.45], [1.38, 6.8, 36.13], [2.49, 8.57, 35.35], [0.13, 8.59, 34.97], [3.7, 6.78, 34.2], [1.46, 6.77, 33.9], [3.12, 8.6, 33.01], [0.88, 8.62, 32.77], [4.48, 6.87, 32.01], [2.12, 6.77, 31.66], [3.29, 8.35, 30.7], [0.97, 8.39, 30.48], [3.71, 10.32, 43.41], [1.3, 10.32, 43.24], [2.51, 12.08, 42.41], [0.18, 12.08, 42.09], [3.79, 10.32, 41.16], [1.48, 10.32, 40.88], [3.08, 12.08, 40.01], [0.83, 12.08, 39.7], [4.43, 10.32, 38.87], [2.08, 10.32, 38.47], [3.2, 12.08, 37.68], [0.75, 12.08, 37.36], [3.82, 10.32, 36.45], [1.38, 10.32, 36.13], [2.51, 12.11, 35.31], [0.16, 12.13, 34.92], [3.78, 10.39, 34.1], [1.51, 10.42, 33.81], [3.12, 12.11, 32.83], [0.86, 12.09, 32.44], [4.46, 10.25, 31.7], [2.14, 10.25, 31.38], [3.24, 11.99, 30.54], [0.78, 11.79, 30.11], [3.71, 13.85, 43.41], [1.3, 13.85, 43.24], [2.51, 1.51, 42.41], [0.18, 1.51, 42.09], [3.79, 13.85, 41.16], [1.48, 13.85, 40.88], [3.08, 1.51, 40.01], [0.83, 1.51, 39.7], [4.43, 13.85, 38.87], [2.08, 13.85, 38.47], [3.2, 1.51, 37.68], [0.75, 1.5, 37.36], [3.82, 13.85, 36.45], [1.38, 13.85, 36.13], [2.5, 1.5, 35.29], [0.15, 1.48, 34.91], [3.73, 13.86, 34.06], [1.47, 13.85, 33.7], [3.1, 1.46, 32.81], [0.86, 1.51, 32.44], [4.47, 13.85, 31.58], [2.11, 13.91, 31.1], [3.1, 1.77, 30.47], [0.64, 1.68, 30.1]], "relaxed_positions_A": [[0.49, 2.01, 6.99], [2.88, 2.8, 7.02], [0.42, 4.34, 7.72], [2.85, 0.48, 7.88], [1.84, 2.91, 9.21], [4.28, 1.94, 9.21], [1.95, 0.43, 10.09], [4.15, 4.15, 10.23], [0.55, 1.79, 11.45], [2.77, 2.77, 11.6], [0.41, 4.29, 12.42], [2.92, 0.56, 12.57], [1.79, 2.92, 13.79], [4.29, 1.94, 13.94], [1.94, 0.41, 14.77], [4.14, 4.14, 14.92], [0.56, 1.79, 16.14], [2.76, 2.76, 16.29], [0.41, 4.29, 17.12], [2.92, 0.56, 17.27], [1.79, 2.92, 18.49], [4.29, 1.94, 18.64], [1.94, 0.41, 19.47], [4.14, 4.14, 19.62], [0.56, 1.79, 20.84], [2.76, 2.76, 21.0], [0.41, 4.29, 21.82], [2.92, 0.56, 21.97], [1.79, 2.92, 23.19], [4.29, 1.94, 23.35], [1.93, 0.41, 24.15], [4.14, 4.15, 24.34], [0.55, 1.78, 25.51], [2.76, 2.74, 25.66], [0.45, 4.28, 26.56], [2.9, 0.52, 26.6], [1.8, 2.78, 27.85], [4.3, 1.81, 27.98], [1.77, 0.34, 28.79], [4.2, 3.88, 29.09], [0.49, 6.71, 6.99], [2.88, 7.5, 7.02], [0.42, 9.04, 7.72], [2.85, 5.18, 7.88], [1.84, 7.62, 9.21], [4.28, 6.64, 9.21], [1.95, 5.13, 10.09], [4.15, 8.85, 10.23], [0.55, 6.49, 11.45], [2.77, 7.47, 11.6], [0.41, 8.99, 12.42], [2.92, 5.27, 12.57], [1.79, 7.62, 13.79], [4.29, 6.64, 13.94], [1.94, 5.11, 14.77], [4.14, 8.84, 14.92], [0.56, 6.49, 16.14], [2.76, 7.46, 16.29], [0.41, 8.99, 17.12], [2.92, 5.27, 17.27], [1.79, 7.62, 18.49], [4.29, 6.64, 18.64], [1.94, 5.11, 19.47], [4.14, 8.84, 19.62], [0.56, 6.49, 20.84], [2.76, 7.46, 21.0], [0.41, 8.99, 21.82], [2.92, 5.27, 21.97], [1.79, 7.62, 23.19], [4.29, 6.64, 23.35], [1.94, 5.13, 24.19], [4.14, 8.82, 24.33], [0.6, 6.5, 25.59], [2.78, 7.5, 25.77], [0.43, 9.01, 26.55], [2.96, 5.26, 26.72], [1.8, 7.59, 28.01], [4.23, 6.75, 28.18], [1.96, 4.9, 28.8], [4.17, 9.25, 28.85], [0.49, 11.41, 6.99], [2.88, 12.2, 7.02], [0.42, 13.74, 7.72], [2.85, 9.88, 7.88], [1.84, 12.32, 9.21], [4.28, 11.34, 9.21], [1.95, 9.84, 10.09], [4.15, 13.55, 10.23], [0.55, 11.19, 11.45], [2.77, 12.17, 11.6], [0.41, 13.69, 12.42], [2.92, 9.97, 12.57], [1.79, 12.32, 13.79], [4.29, 11.34, 13.94], [1.94, 9.82, 14.77], [4.14, 13.54, 14.92], [0.56, 11.19, 16.14], [2.76, 12.17, 16.29], [0.41, 13.69, 17.12], [2.92, 9.97, 17.27], [1.79, 12.32, 18.49], [4.29, 11.34, 18.64], [1.94, 9.82, 19.47], [4.14, 13.54, 19.62], [0.56, 11.19, 20.84], [2.76, 12.17, 21.0], [0.41, 13.69, 21.82], [2.92, 9.97, 21.97], [1.79, 12.32, 23.19], [4.29, 11.34, 23.35], [1.93, 9.8, 24.18], [4.13, 13.54, 24.28], [0.52, 11.2, 25.5], [2.74, 12.15, 25.62], [0.4, 13.68, 26.46], [2.84, 9.98, 26.59], [1.75, 12.33, 27.8], [4.22, 11.47, 27.97], [1.84, 9.99, 28.95], [4.05, 13.64, 29.04], [3.73, 3.27, 43.52], [1.32, 3.27, 43.36], [2.53, 5.04, 42.52], [0.2, 5.04, 42.21], [3.81, 3.27, 41.28], [1.5, 3.27, 41.0], [3.1, 5.04, 40.13], [0.84, 5.04, 39.82], [4.45, 3.27, 38.98], [2.1, 3.27, 38.59], [3.22, 5.04, 37.79], [0.77, 5.03, 37.48], [3.84, 3.28, 36.56], [1.4, 3.27, 36.25], [2.52, 5.02, 35.45], [0.16, 4.98, 35.02], [3.74, 3.2, 34.17], [1.48, 3.21, 33.84], [3.12, 5.0, 33.06], [0.85, 5.0, 32.66], [4.37, 3.28, 31.78], [1.89, 3.78, 30.85], [3.55, 5.29, 30.84], [0.71, 6.13, 29.99], [3.73, 6.8, 43.52], [1.32, 6.8, 43.36], [2.53, 8.56, 42.52], [0.2, 8.56, 42.21], [3.81, 6.8, 41.28], [1.5, 6.8, 41.0], [3.1, 8.56, 40.13], [0.84, 8.56, 39.82], [4.45, 6.8, 38.98], [2.1, 6.8, 38.59], [3.22, 8.56, 37.79], [0.77, 8.56, 37.48], [3.84, 6.8, 36.56], [1.4, 6.8, 36.25], [2.52, 8.57, 35.45], [0.17, 8.61, 35.05], [3.72, 6.78, 34.29], [1.48, 6.77, 33.98], [3.14, 8.6, 33.11], [0.92, 8.62, 32.83], [4.49, 6.87, 32.07], [2.15, 6.76, 31.71], [3.3, 8.4, 30.81], [0.97, 8.39, 30.53], [3.73, 10.32, 43.52], [1.32, 10.33, 43.36], [2.53, 12.09, 42.52], [0.2, 12.09, 42.21], [3.81, 10.33, 41.28], [1.5, 10.33, 41.0], [3.1, 12.09, 40.13], [0.84, 12.09, 39.82], [4.45, 10.33, 38.98], [2.1, 10.33, 38.59], [3.22, 12.09, 37.79], [0.77, 12.09, 37.48], [3.84, 10.33, 36.56], [1.4, 10.33, 36.25], [2.53, 12.11, 35.41], [0.18, 12.13, 35.01], [3.78, 10.39, 34.19], [1.51, 10.44, 33.89], [3.14, 12.13, 32.9], [0.89, 12.12, 32.47], [4.47, 10.27, 31.8], [2.14, 10.27, 31.46], [3.25, 11.99, 30.62], [0.78, 11.72, 30.12], [3.73, 13.85, 43.52], [1.32, 13.85, 43.36], [2.53, 1.51, 42.52], [0.2, 1.51, 42.21], [3.81, 13.85, 41.28], [1.5, 13.85, 41.0], [3.1, 1.51, 40.13], [0.84, 1.51, 39.82], [4.45, 13.85, 38.98], [2.1, 13.85, 38.59], [3.22, 1.51, 37.79], [0.77, 1.51, 37.48], [3.84, 13.85, 36.56], [1.4, 13.85, 36.25], [2.52, 1.5, 35.4], [0.18, 1.48, 35.01], [3.73, 13.86, 34.18], [1.46, 13.85, 33.78], [3.11, 1.44, 32.89], [0.89, 1.53, 32.48], [4.46, 13.88, 31.63], [2.1, 13.92, 31.1], [3.1, 1.79, 30.56], [0.66, 1.72, 30.12]], "largest_force_eV_per_A": 0.067}, "notes_on_the_results": {"warnings": ["Alone, the slab of RuSi has states deep in its gap, as a face that isn't fully reconstructed does. Its bare levels, the dipole and the work may therefore be far from a real surface's, and so may the line-up where the crystals hardly bond.", "Co₂Si relaxed to a volume 6% under that of the measured structure from which it started."]}, "run_times": ["structure search with the learned potential PET-MAD and D3 (216 atoms): 474 s on 16 vCPUs (AMD EPYC).", "r²SCAN+rVV10 potentials and edges of a bulk crystal in our DFT code (8 atoms): 6 s on 16 vCPUs (AMD EPYC).", "HSE06 band edges of a bulk crystal in our DFT code (8 atoms): 9 s on 16 vCPUs (AMD EPYC).", "r²SCAN+rVV10 relaxation of a slab in our DFT code, 3 runs (96 to 216 atoms): 329 to 2,666 s each on 16 vCPUs (Intel Xeon).", "r²SCAN+rVV10 single point of a slab in our DFT code (216 atoms): 334 s on 60 vCPUs (AMD EPYC).", "r²SCAN+rVV10 single point of a slab in our DFT code, 2 runs (96 to 120 atoms): 132 to 600 s each on 16 vCPUs (Intel Xeon)."]}